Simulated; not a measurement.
{"formula": "ScI2", "space_group": "P6_3mc", "property": "band gap", "method": {"name": "HSE06, without phonons or spin–orbit coupling", "program": "dft", "known_error": "We have no test on such magnets, and in our tests on 44 magnetic insulators of 3d metals HSE06 missed the measured gap by 0.7 eV on average."}, "notes": ["The least direct gap is taken within one spin.", "Spin–orbit coupling, which is left out, may narrow this gap.", "In our tests on 207 iodides, it took 0.2 eV off the gap in the median, and up to 0.5.", "HSE06's band edges were sought on its k-mesh, at points where the ground state's bands lie at or near their edges, and where its own levels pointed to a narrower gap. So a place that symmetry doesn't fix is usually taken from those bands, and is only rough.", "HSE06 with spin–orbit coupling isn't set up here for magnets.", "Coordinates of k are in the reciprocal axes of the conventional cell.", "The remaining notes are on the crystal's structure and ground state.", "Without a U, r²SCAN+rVV10 can turn an insulating oxide or halide with moments into a metal.", "r²SCAN+rVV10 can give a metal moments that are too large, or that the real one lacks, and can choose the wrong order."], "caution": "Some of these results are doubtful; see the notes after them.", "structure": {"cell": {"a": 4.02, "c": 14.173}, "sites": [["Sc", "2b", "1/3", "2/3", 0], ["I", "2a", 0, 0, 0.1271], ["I", "2b", "1/3", "2/3", 0.373]], "relaxed_in": "r²SCAN+rVV10", "starting_structure": "a calculated one from the Alexandria database"}, "values": {"band_gap_eV": 0.62, "gap_type": "between opposite spins", "valence_top_at": "K", "conduction_bottom_at": "M", "least_direct_gap_eV": 1.1, "least_direct_gap_at": "near k = (0.18, 0.18, 0)", "band_gap_with_spin_orbit_eV": null, "sizes_of_the_largest_moments_within_atomic_spheres_μB": {"Sc": 0.68}}, "ground_state": {"method": "r²SCAN+rVV10", "program": "dft", "energy_above_hull_meV_per_atom": 25, "band_gap_eV": 0.0, "band_gap_with_spin_orbit_eV": 0.0, "magnetic_order": "ferromagnetic"}, "notes_on_the_results": {"notes": ["The valence top is in the majority spin, and the conduction bottom in the other.", "HSE06's run for the gap ends with other moments than the ground state's: the net moment per formula unit goes from 0.47 to 1.00 μB.", "The structure was relaxed as a metal's, since r²SCAN+rVV10 leaves it no gap."]}, "run_times": {"this_property": ["HSE06 single point with band energies, 2 runs (6 atoms, 98 k-points, spin-polarised): 58 s (bands at 7 k-points) and 65 s (bands at 10 k-points) on 16 vCPUs (AMD EPYC)."]}}